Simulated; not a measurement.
{"formula": "CuGaSe2", "space_group": "I-42d", "property": "the electronic and static permittivities, Born charges and optical vibrations at Γ", "method": {"name": "the dielectric response, starting from the crystal as relaxed in revPBE+D3", "program": "our DFT code", "as_run": ["Our DFT code calculated the response to a field and the vibrations at Γ by perturbation theory in revPBE+D3, for the relaxed crystal. The k-mesh may be coarse for the vibrations. It wasn't refined further, since a small error in their forces would change the static permittivity by under 4%."], "in_general": "Perturbation theory gives the electronic permittivity and, except in most magnets, the Born charges. Where it can't take the ground state's functional, another stands in. Harmonic vibrations give the ions' part. Against measurements, r²SCAN's electronic permittivity was typically 5% off (HSE06's 2%), at worst 31% high or 66% low, and the top frequency 3%. Across 120 crystals, r²SCAN's static permittivity was typically 4% off below 20, and 21% above. Our DFT code gives the electrons' response and force constants. A repeat uses VASP. Our own scripts take slopes where runs give only forces or Berry phases, impose symmetry and sum rules, find the modes, and apply Gonze and Lee's formulas.", "caveats": ["In our tests r²SCAN's ε∞ was 7% above measurement in GaAs, but 29% in Cu₂O, whose band edge has d states."]}, "notes": ["Our DFT code calculated the response to a field and the vibrations at Γ by perturbation theory in revPBE+D3, for the relaxed crystal. The k-mesh may be coarse for the vibrations. It wasn't refined further, since a small error in their forces would change the static permittivity by under 4%."], "caution": "Some of these results are doubtful; see the notes after them.", "values": {"electronic_permittivity": null, "static_permittivity": null, "refractive_index": null, "birefringence": null, "lowest_optical_vibration_at_Γ_in_cm⁻¹": null, "highest_vibration_at_Γ_without_the_longitudinal_shift_in_cm⁻¹": null, "highest_vibration_at_Γ_with_the_longitudinal_shift_in_cm⁻¹": null}, "structure": {"cell": {"a": 5.57, "c": 11.036}, "sites": [["Cu", "4a", 0, 0, 0], ["Ga", "4b", 0, 0, 0.5], ["Se", "8d", 0.2436, 0.25, 0.125]], "relaxed_in": "revPBE+D3", "starting_structure": "a measured one from the Crystallography Open Database"}, "notes_on_the_results": {"notes": ["This tool's values are printed only as calculated, and are too unsure to count as results. The response to a field didn't converge with the k-points. Our DFT code puts the error of ε∞ at 4.8.", "Electronic permittivity ε∞, with the ions held: 11.23 in the plane of a and b and 11.93 along c, with a mean of 11.47. Well below the gap and above the vibrations, the mean gives a refractive index of 3.386, and the birefringence is 0.102, with the higher index for a field along c. In revPBE+D3, whose gaps are usually too narrow, the least direct gap is only 0.30 eV, so the index and the figures that follow from it may be too large. In our tests r²SCAN's ε∞ was 7% above measurement in GaAs, but 29% in Cu₂O, whose band edge has d states.", "Born charges in e, as means over directions: Cu +0.87, Ga +2.65, Se −1.76 (principal values −2.68, −1.45 and −1.16).", "Static permittivity, with the ions free and the cell held: 13.2 in the plane of a and b and 14.6 along c, with a mean of 13.7. Of the 2.19 that the ions add to the mean, 0.77 comes from the vibration at 246 cm⁻¹ (kinetic energy 51% Se and 48% Ga), 0.43 from that at 249 cm⁻¹ (60% Se and 38% Ga) and 0.38 from that at 207 cm⁻¹ (52% Se and 41% Cu). The polar vibrations' mean frequency, weighted by what each adds and taken over inverse squares, is 233 cm⁻¹. That leaves out those under 207 cm⁻¹, which together add only 0.09.", "Optical vibrations at Γ, without the longitudinal shift, in cm⁻¹: 55* (×2), 76*, 87, 87* (×2), 168* (×2), 186, 189, 189, 205, 207*, 211* (×2), 246* (×2), 249*, 249* (×2), 255. Those marked * are infrared-active. The lowest one's kinetic energy is 49% Cu, 41% Se and 10% Ga, and the highest one's 50% Ga and 48% Se. With the field that a long polar wave brings, the highest frequency in any direction is 265 cm⁻¹, and that vibration's kinetic energy is 55% Se and 45% Ga."], "on_the_method": {"caveats": ["This tool's values are printed only as calculated, and are too unsure to count as results.", "In revPBE+D3, whose gaps are usually too narrow, the least direct gap is only 0.30 eV, so the index and the figures that follow from it may be too large."]}}, "run_times": {"this_calculation": ["Our DFT code, revPBE+D3 DFPT Γ-point phonons, permittivity and Born charges with their ground state (8 atoms, 245 k-points, 576-point k-mesh for the field's response in a reduced basis): 2.7 min on 16 vCPUs (AMD EPYC).", "Our DFT code, revPBE+D3 DFPT permittivity and Born charges with their ground state (8 atoms, 864 k-points, 1,728-point k-mesh for the field's response in a reduced basis): 5.1 min on 16 vCPUs (Intel Xeon).", "Together these used 2.1 vCPU-hours."]}}